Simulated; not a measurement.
{"title": "H₂O breaking the Si–N back bond (to *N) of (*N)₂(*NH)SiF, on amorphous Si₃N₄ with 4.3 F and 4.3 NH per nm², at site 2", "sort": "cleavage of a back bond", "process": "chemical etching, by neutral molecules or atoms in a vacuum, with no ions, light or solvent", "equation": "(*N)₂(*NH)SiF + H₂O(g) → (*N)(*NH)SiF(OH) + *NH", "notation": "A star marks an atom that is bound to the rest of the solid, a dot a dangling bond, and (g) one molecule or atom in the gas.", "surface": "amorphous Si₃N₄ with 4.3 F and 4.3 NH per nm². The values are those of this slab's site 2 alone, and a glass's other sites can differ widely, even with the same formula.", "molecules": ["H₂O, water"], "series": [{"series": "A molecule breaks one of a surface atom's bonds (the proton's relay: none; the surface: amorphous Si₃N₄ with 4.3 F and 4.3 NH per nm²; the site: 2; the bond: to *N (a back bond); the atom's end groups: F; the atom's bonds to the solid: 3)", "what_changes": "the etchant", "here": "H₂O"}, {"series": "A molecule breaks one of a surface atom's bonds (the etchant: H₂O; the proton's relay: none; the surface: amorphous Si₃N₄ with 4.3 F and 4.3 NH per nm²; the site: 2; the atom's end groups: F; the atom's bonds to the solid: 3; the kind of bond: one to the solid)", "what_changes": "the bond", "here": "to *N (a back bond)"}, {"series": "A molecule breaks one of a surface atom's bonds (the etchant: H₂O; the proton's relay: none; the atom's end groups: F; the atom's bonds to the solid: 3; the kind of bond: one to the solid)", "what_changes": "the surface and its site, and where an atom has unlike bonds the one that breaks", "here": "amorphous Si₃N₄ with 4.3 F and 4.3 NH per nm²; site 2; (*N)₂(*NH)SiF; bond to *N (a back bond)"}, {"series": "A molecule breaks one of a surface atom's bonds (the etchant: H₂O; the proton's relay: none; the surface: amorphous Si₃N₄ with 4.3 F and 4.3 NH per nm²; the site: 2; the atom's end groups at first: F; the kind of bond: one to the solid; the earlier steps' gas: HF)", "what_changes": "the number of earlier steps on that atom, and where an atom has unlike bonds the one that breaks", "here": "0, (*N)₂(*NH)SiF, bond to *N (a back bond)"}], "method": {"slab": "The slab was cut from a glass that learned NEP potentials quenched from the melt, and that r²SCAN+rVV10 relaxed to zero stress. Its lower part is held, and the cut bonds there are capped with H. The learned PET-MAD-S 1.6 annealed both the glass and the slab's top, and r²SCAN+rVV10 then chose among several forms. For this record DFT relaxed all but the 39 held atoms of the slab's 95 (Si₃₁N₄₁H₁₈F₅), in a periodic cell of 10.73 by 10.87 Å at 87° (1.16 nm²) that is 22.5 Å high. The cell's sides and the held atoms' places were set beforehand, with our DFT code, another plane-wave PAW code.", "dft": "Plane-wave PAW DFT in VASP 6.6.1, with a cutoff of 500 eV, the Γ point alone, Gaussian smearing of 0.01 eV and a dipole correction. Each gas is one molecule in a box, at the same cutoff. The PAW datasets are VASP's F_GW_new, H_GW, N_GW_new, O_GW_new and Si, whose projectors are applied in real space on slabs. Structures were converged on r²SCAN+rVV10's own forces, to 0.03 eV/Å unless a doubt says otherwise, by our optimiser, in which a learned potential only chooses the next point. Each energy is then a single point from a fresh start, with its total moment held at a whole number. Where a closed shell on a slab had orbitals that polarise easily, or a narrow gap, a start with opposed moments was tried too, and a triplet if that won, if the gap was narrow or, in r²SCAN+rVV10, if one atom had filled and empty levels close together. A molecule with a small gap was tried at other total moments. Other methods began from r²SCAN+rVV10's moments, and on a slab kept an open shell's total. The lowest state is given, and that search can miss a lower one. The values in HSE06-D3(BJ), rev-vdW-DF2 and RPBE are such single points on r²SCAN+rVV10's structures, and not those methods' own minima or saddles. RPBE has no dispersion term, so can put a state that dispersion binds, as it does a large adsorbed molecule, far too high. Short launches in RPBE start each run, seed its spins, and print the charges of r²SCAN+rVV10's orbitals, which they then hold still. Their energies and forces, of which VASP can warn, aren't used. HSE06's exact exchange is on VASP's coarser grid (PRECFOCK = Fast), which by an estimate puts about 1% of such cases off by 0.02 to 0.05 eV, or over 10% of a small value.", "search": "Paths were searched with the potential PET-MAD (PET-MAD-S 1.6, learned from r²SCAN without spin), with D3(BJ) added. From 2 choices of reacting atoms it relaxed 98 poses with the bonds half made, tried to climb from 4 of them to saddles, and drove the bonds from 10 other starts, and found 13 paths, repeats included. 5 of the lowest paths were then tried in DFT. The record gives one that runs downhill from the gas if there is one, and otherwise the lowest, preferring those without side reactions. Each saddle has a negative curvature in DFT, and was followed down on both sides. A lower path, or another reaction altogether, may exist. Any barrier between the gas and the path's start wasn't searched for in DFT. Beside those counts, a second search from 24 new starts, with another learned potential, offered DFT two further paths. The path that is given came from it. The lowest product was also sought by a second search, from new starts. DFT also relaxed an adsorbed form that an earlier search had met on this surface, for this step or another. That gave the adsorbed complex.", "zero_point_terms": "They are harmonic, from the vibrations of 11 atoms at and around the reacting bonds, with all the others held. DFT's are from central differences of 0.03 Å, which soften the turning of an X–H, so that a free H₂'s or HF's reads up to about 200i cm⁻¹. "}, "known_errors": ["Where 17 saddles from the same search were set against experiments, mostly for small molecules on silicon and metals, r²SCAN+rVV10's energy from the gas was off by 0.38 eV on average (70% of their mean size), and too low in 16. Against seven measured activation energies of eliminations from silanes, halodisilanes and germanes in the gas, r²SCAN+rVV10 with zero-point terms was off by 0.18 eV on average (8%), and missed our mark on the changes between like reactions (0.28 eV off, or about 100% of their mean size). On those molecules ωB97M-V (7%) and CCSD(T) (5%) met our marks. The highest step of one atom's removal didn't predict the measured activation energies of eight whole etches of Si and SiO₂, and missed our mark. Three of those, all by halogens or their atoms, had a stage for which no path to a stable product was found, and the other five were off by 0.8 eV on average (about 80%). These checks, and any counts of repeated searches, are from calculations in our DFT code, another code. The quickest 26 of 28 steps that were searched afresh in both codes had the same sort of outcome, though in one a search found only a part of the path. Their r²SCAN+rVV10 barriers and other energies differed by a mean 0.018 eV (under 2%), and by at most 0.05 eV but for two reaction energies (0.13 and 0.28 eV), whose searches probably found different products. The other 2 weren't compared.", "In a random 44 steps with a whole barrier, a harder search from another seed moved that by a mean 0.04 eV (3%), and lowered no highest saddle by over 0.05 eV, but in two it found only a barrier 0.3 or 0.5 eV (5 or 48%) higher. Of eight with a partial or stray path, it lowered one by 1.05 eV (75% of those barriers' mean). Of 11 with no barrier, it gave a saddle in one. ", "Energies are electronic ones, extrapolated to no smearing, with no zero-point, thermal or entropy terms and no spin–orbit coupling. They hold for this slab and coverage, and the slab's size wasn't varied for this case."], "doubts": ["This is one patch of 1.2 nm² of one glass, whose sites differ from each other and from other patches'. Its top has tetrahedra that share an edge, which may be unusually reactive."], "reacting_bonds": {"mechanism_searched": "The reacting Si atom gains OH, and the N atom from which it parts gains H.", "site_and_mechanism": "directly", "bonds_to_form": ["Si62–O96", "N48–H97"], "bonds_to_break": ["O96–H97", "Si62–N48"]}, "outcome": "One saddle was found on the path.", "values": [{"quantity": "barrier", "definition": "The energy of the saddle less that of the adsorbed complex. The path itself starts 0.21 eV above the latter, and no barrier between those two was calculated.", "eV": {"r²SCAN+rVV10": 1.28, "HSE06-D3(BJ)": 1.38, "rev-vdW-DF2": 1.25, "RPBE": 1.44}, "agreement": "The slab's 3 methods with dispersion span 0.13 eV, or 10% of r²SCAN+rVV10's value.", "zero_point_term_to_add_eV": {"r²SCAN+rVV10": 0.02}}, {"quantity": "saddle's energy from the gas", "definition": "The energy of the saddle less that of the reactants apart. It's negative where the saddle lies below the gas's level.", "eV": {"r²SCAN+rVV10": 0.64, "HSE06-D3(BJ)": 0.76, "rev-vdW-DF2": 0.68, "RPBE": 1.25}, "agreement": "The slab's 3 methods with dispersion agree on the sign, and span 0.12 eV, or 19% of r²SCAN+rVV10's value. RPBE, without dispersion, has the same sign as r²SCAN+rVV10.", "zero_point_term_to_add_eV": {"r²SCAN+rVV10": 0.12}}, {"quantity": "reverse barrier", "definition": "The energy of the saddle less that of the path's end.", "eV": {"r²SCAN+rVV10": 2.69, "HSE06-D3(BJ)": 2.73, "rev-vdW-DF2": 2.39, "RPBE": 2.61}, "agreement": "The slab's 3 methods with dispersion span 0.34 eV, or 13% of r²SCAN+rVV10's value.", "zero_point_term_to_add_eV": {"r²SCAN+rVV10": -0.04}}, {"quantity": "adsorption energy", "definition": "The energy of the adsorbed complex less that of the reactants apart. It's negative where the gas binds, before it reacts. Only places near the reacting sites were searched.", "eV": {"r²SCAN+rVV10": -0.64, "HSE06-D3(BJ)": -0.61, "rev-vdW-DF2": -0.58, "RPBE": -0.19}, "agreement": "The slab's 3 methods with dispersion agree on the sign, and span 0.06 eV, or 9% of r²SCAN+rVV10's value. RPBE, without dispersion, has the same sign as r²SCAN+rVV10.", "zero_point_term_to_add_eV": {"r²SCAN+rVV10": 0.1}}, {"quantity": "reaction energy", "definition": "The energy of the path's end less that of the reactants apart. It's negative where the step releases energy. The product is the minimum in which this path ends, and may not be the lowest.", "eV": {"r²SCAN+rVV10": -2.05, "HSE06-D3(BJ)": -1.97, "rev-vdW-DF2": -1.72, "RPBE": -1.36}, "agreement": "The slab's 3 methods with dispersion agree on the sign, and span 0.33 eV, or 16% of r²SCAN+rVV10's value. RPBE, without dispersion, has the same sign as r²SCAN+rVV10.", "zero_point_term_to_add_eV": {"r²SCAN+rVV10": 0.16}}], "rate_constants": {"about": "log₁₀ of rates in s⁻¹ over one saddle at one site, by harmonic transition-state theory. Each takes its method's energies, and r²SCAN+rVV10's quantum vibrations of the atoms that the zero-point terms cover, with those under 50 cm⁻¹ raised to that. The spread is that of the methods with dispersion. It isn't the whole error, since tunnelling, other paths, anharmonic motion and the other atoms' entropy are left out. None is given where a barrier is too low for the theory, or from a molecule that the method binds by under 3kT. They haven't been checked against measurements, and aren't rates of growth or etching.", "tables": [{"of": "From the gas over the saddle. It's for a free site and an ideal gas at 1 Torr, and holds while adsorbed molecules mostly desorb again. None is given where they would mostly fill the site.", "rates": [{"celsius": 25, "log10_per_second": {"r²SCAN+rVV10": -10.8, "HSE06-D3(BJ)": -12.8, "rev-vdW-DF2": -11.3, "RPBE": -21.0}, "spread_in_decades": 2.0}, {"celsius": 250, "log10_per_second": {"r²SCAN+rVV10": -5.5, "HSE06-D3(BJ)": -6.6, "rev-vdW-DF2": -5.8, "RPBE": -11.3}, "spread_in_decades": 1.1}, {"celsius": 600, "log10_per_second": {"r²SCAN+rVV10": -2.5, "HSE06-D3(BJ)": -3.2, "rev-vdW-DF2": -2.7, "RPBE": -6.0}, "spread_in_decades": 0.7}]}, {"of": "From the adsorbed complex over the saddle. The molecule can desorb instead, so this doesn't rank gases by how readily they react.", "rates": [{"celsius": 25, "log10_per_second": {"r²SCAN+rVV10": -10.0, "HSE06-D3(BJ)": -11.6, "rev-vdW-DF2": -9.6, "RPBE": -12.7}, "spread_in_decades": 2.0}, {"celsius": 250, "log10_per_second": {"r²SCAN+rVV10": -0.6, "HSE06-D3(BJ)": -1.5, "rev-vdW-DF2": -0.3, "RPBE": null}, "spread_in_decades": 1.2}, {"celsius": 600, "log10_per_second": {"r²SCAN+rVV10": 4.4, "HSE06-D3(BJ)": 3.8, "rev-vdW-DF2": 4.6, "RPBE": null}, "spread_in_decades": 0.8}]}, {"of": "Backwards from the path's end over the saddle.", "rates": [{"celsius": 25, "log10_per_second": {"r²SCAN+rVV10": -32.3, "HSE06-D3(BJ)": -33.1, "rev-vdW-DF2": -27.3, "RPBE": -31.0}, "spread_in_decades": 5.8}, {"celsius": 250, "log10_per_second": {"r²SCAN+rVV10": -12.9, "HSE06-D3(BJ)": -13.4, "rev-vdW-DF2": -10.1, "RPBE": -12.2}, "spread_in_decades": 3.3}, {"celsius": 600, "log10_per_second": {"r²SCAN+rVV10": -2.6, "HSE06-D3(BJ)": -2.9, "rev-vdW-DF2": -0.9, "RPBE": -2.1}, "spread_in_decades": 2.0}]}]}, "notes": ["A separate search over sites and conformers found no product of this equation alone that lies more than 0.05 eV below this path's."], "states": {"about": "All of these are r²SCAN+rVV10's, unless a key names another method. An atom's number is its place in the cell, and a bonded neighbour is any atom within about 1.3 times the sum of the covalent radii, which at a saddle can be a mere contact. Energies count from the surface before the step, with any arriving gas far away. An imaginary wavenumber is from DFT's curvature along a direction that the optimiser's model gave, so its size is roughly a lower limit. Stiff vibrations are the harmonic ones above 1300 cm⁻¹, of the atoms around the reacting bonds alone. A slab's gap and edges are those of the whole thin slab at its k-points, surface states and underside included, so they aren't the material's own. Where a molecule has no bound empty level, its LUMO is a state of its box. The dipole is the whole cell's, and is positive where its positive end is on top. Bader's charges are from VASP's smooth valence density, in basins that critic2 found, and in tests lay up to 0.23 e from those of our DFT code (about 6% of Si's, and 10% of H's). ", "in_order": [{"state": "the surface before the step", "is": "a minimum", "lengths_Å": {"Si62–N48": 1.84}, "stiff_vibrations_per_cm": [3590], "bonded_neighbours_Å": {"N48": "Si31 1.73, Si62 1.84, Si61 1.85", "Si62": "F92 1.59, N68 1.69, N56 1.80, N48 1.84"}, "bader_charges_e": {"N48": -2.25, "Si62": 3.12}, "gap_eV": {"r²SCAN+rVV10": 4.04, "HSE06-D3(BJ)": 4.96}, "band_edges_from_the_vacuum_eV": {"r²SCAN+rVV10": {"highest_filled": -6.24, "lowest_empty": -2.2}, "HSE06-D3(BJ)": {"highest_filled": -6.93, "lowest_empty": -1.96}}, "dipole_e_Å": -0.63}, {"state": "the arriving gas", "is": "a molecule of H₂O", "lengths_Å": {"O96–H97": 0.96}, "stiff_vibrations_per_cm": [1629, 3778, 3882], "bonded_neighbours_Å": {"O96": "H97 0.96, H98 0.96", "H97": "O96 0.96"}, "bader_charges_e": {"O96": -1.25, "H97": 0.62}, "homo_lumo_gap_eV": {"r²SCAN+rVV10": 7.19, "HSE06-D3(BJ)": 7.95}}, {"state": "the adsorbed complex", "is": "a minimum off the path, the lowest that was found with the gas whole, which may lie at another site", "energy_eV": -0.64, "lengths_Å": {"O96–H97": 0.98, "O96–H87": 1.85, "H97–N72": 2.05}, "stiff_vibrations_per_cm": [1649, 3196, 3529, 3794], "bonded_neighbours_Å": {"N72": "H90 1.01, Si69 1.74, Si59 1.76", "H87": "N68 1.03", "O96": "H98 0.96, H97 0.98", "H97": "O96 0.98"}, "bader_charges_e": {"N72": -1.95, "H87": 0.55, "O96": -1.28, "H97": 0.65, "sum over the atoms from the gas": 0.0}, "gap_eV": {"r²SCAN+rVV10": 4.03, "HSE06-D3(BJ)": 4.95}, "dipole_e_Å": -0.72}, {"state": "the path's start", "is": "a minimum", "energy_eV": -0.42, "lengths_Å": {"Si62–O96": 4.23, "N48–H97": 4.87, "O96–H97": 0.97, "Si62–N48": 1.84}}, {"state": "the saddle", "is": "a saddle", "energy_eV": 0.64, "lengths_Å": {"Si62–O96": 1.99, "N48–H97": 2.27, "O96–H97": 0.98, "Si62–N48": 2.1}, "angles_deg": {"H97–O96–Si62": 112, "N48–Si62–O96": 79, "O96–H97–N48": 99, "Si62–N48–H97": 71}, "stiff_vibrations_per_cm": [1580, 3492, 3560, 3711], "bonded_neighbours_Å": {"N48": "Si31 1.73, Si61 1.80, Si62 2.10", "Si62": "F92 1.65, N68 1.70, N56 1.81, N48 2.10, O96 1.99", "O96": "H98 0.97, H97 0.98, Si62 1.99", "H97": "O96 0.98"}, "bader_charges_e": {"N48": -2.2, "Si62": 3.1, "O96": -1.34, "H97": 0.66, "sum over the atoms from the gas": 0.01}, "gap_eV": {"r²SCAN+rVV10": 4.0, "HSE06-D3(BJ)": 4.9}, "dipole_e_Å": -0.48}, {"state": "the path's end", "is": "a minimum", "energy_eV": -2.05, "lengths_Å": {"Si62–O96": 1.63, "N48–H97": 1.02, "O96–H97": 2.16, "Si62–N48": 3.36}, "stiff_vibrations_per_cm": [3467, 3484, 3735], "bonded_neighbours_Å": {"N48": "H97 1.02, Si31 1.72, Si61 1.74", "Si62": "F92 1.60, O96 1.63, N56 1.70, N68 1.71", "O96": "H98 0.97, Si62 1.63", "H97": "N48 1.02"}, "bader_charges_e": {"N48": -1.98, "Si62": 3.19, "O96": -1.49, "H97": 0.45, "sum over the atoms from the gas": -0.35}, "gap_eV": {"r²SCAN+rVV10": 4.36, "HSE06-D3(BJ)": 5.09}, "dipole_e_Å": -0.63}]}, "structures": {"about": "Positions in Å of the reacting groups and the atoms that hold them, with the vacuum along +z. The minima and saddles are r²SCAN+rVV10's. The slab is periodic in its plane, so two bonded atoms may be printed a cell apart.", "the path's start": "Si31 7.49 3.03 9.82; N48 7.78 2.46 11.43; N56 4.75 1.27 12.22; Si61 9.43 2.75 12.23; Si62 6.46 1.75 12.49; N68 7.38 0.38 12.88; F92 6.32 2.73 13.74; O96 4.97 5.32 14.20; H97 5.75 5.89 14.21; H98 5.11 4.70 14.92", "the saddle": "Si31 7.50 3.02 9.86; N48 7.84 2.47 11.47; N56 4.75 1.31 12.27; Si61 9.44 2.73 12.22; Si62 6.42 1.73 12.83; N68 7.46 0.38 12.88; F92 6.14 1.68 14.46; O96 6.50 3.64 13.37; H97 7.09 4.16 12.77; H98 6.91 3.62 14.25", "the path's end": "Si31 7.53 3.03 9.78; N48 8.08 2.55 11.33; N56 4.54 1.16 12.39; Si61 9.56 2.79 12.21; Si62 5.87 1.17 13.46; N68 7.28 0.36 12.94; F92 5.42 0.40 14.78; O96 6.18 2.73 13.84; H97 7.34 2.58 12.03; H98 7.06 2.91 14.20"}, "run_times": ["search for the lowest product with the learned potential PET-MAD and D3(BJ) (98 atoms): 278 s on 16 vCPUs (Intel Xeon).", "search for the step's paths with the learned potential PET-MAD and D3(BJ) (98 atoms): 1,602 s on 16 vCPUs (Intel Xeon).", "starts for a second search with the learned potential PET-MAD and D3(BJ) (98 atoms): 193 s on 8 vCPUs (Intel Xeon).", "searches for saddles and their ends with a learned potential, and not DFT (98 atoms): 34 s on one shared H100.", "single points on a second search's paths with the learned potential PET-MAD and D3(BJ) (98 atoms): 65 s on 4 vCPUs (AMD EPYC).", "r²SCAN+rVV10 relaxation in VASP, with the learned potential PET-MAD choosing the steps (95 atoms): 328 s on 16 vCPUs (AMD EPYC).", "r²SCAN+rVV10 single point in VASP, after a rough start in RPBE, 11 runs (95 to 98 atoms): 174 to 501 s each on 32 vCPUs (AMD EPYC, Intel Xeon).", "r²SCAN+rVV10 relaxation of a molecule in VASP, with the learned potential PET-MAD choosing the steps (3 atoms): 79 s on 8 vCPUs (AMD EPYC).", "r²SCAN+rVV10 single point of a molecule in VASP, after a rough start in RPBE (3 atoms): 91 s on 8 vCPUs (AMD EPYC).", "r²SCAN+rVV10 search for saddles and their ends in VASP, with the learned potential PET-MAD choosing the steps (98 atoms): 3,581 s on 32 vCPUs (Intel Xeon).", "r²SCAN+rVV10 relaxation in VASP, with the learned potential PET-MAD choosing the steps, 7 runs (98 atoms): 238 to 412 s each on 32 vCPUs (AMD EPYC, Intel Xeon).", "first guesses at the step's saddles with the learned potential PET-MAD and D3(BJ) (98 atoms): 201 s on 16 vCPUs (Intel Xeon).", "relaxations with a learned potential, and not DFT (98 atoms): 15 s on one shared H100.", "checks of the proposed structures with the learned potential PET-MAD and D3(BJ) (98 atoms): 24 s on 8 vCPUs (AMD EPYC).", "rev-vdW-DF2 single point of a molecule in VASP, after a rough start in RPBE (3 atoms): 38 s on 8 vCPUs (Intel Xeon).", "RPBE single point of a molecule in VASP, after a rough start in RPBE (3 atoms): 19 s on 8 vCPUs (Intel Xeon).", "HSE06-D3(BJ) single point of a molecule in VASP, after a rough start in RPBE (3 atoms): 25 s on 8 vCPUs (Intel Xeon).", "rev-vdW-DF2 single point in VASP, after a rough start in RPBE, 4 runs (95 to 98 atoms): 92 to 210 s each on 16 vCPUs (AMD EPYC, Intel Xeon).", "RPBE single point in VASP, after a rough start in RPBE, 4 runs (95 to 98 atoms): 110 to 152 s each on 16 vCPUs (AMD EPYC).", "HSE06-D3(BJ) single point in VASP, after a rough start in RPBE, 4 runs (95 to 98 atoms): 193 to 402 s each on 32 vCPUs (AMD EPYC, Intel Xeon).", "r²SCAN+rVV10 force constants by finite differences in VASP, 4 runs (95 to 98 atoms): 1,930 to 3,637 s each on 32 vCPUs (AMD EPYC, Intel Xeon).", "r²SCAN+rVV10 force constants by finite differences in VASP (3 atoms): 425 s on 8 vCPUs (Intel Xeon)."]}